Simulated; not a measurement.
{"formula": "K3Sc2InO6", "space_group": "C2/m", "property": "Bader charges", "method": {"name": "r²SCAN, with Bader's analysis of the density", "program": "our DFT code", "known_error": "In our tests on over 100 crystals, our DFT code's and VASP's mean charges of an element differed by 0.01 e in the median, and by about 0.3 e at most, in perchlorates, where our DFT code's match a calculation with all the electrons."}, "notes": ["A Bader charge is not an oxidation state: in a salt it's usually smaller, and in an alloy it also counts how the atoms share the space.", "Our own script averages the atoms' charges, and gives any maximum of the density on a bond between two like atoms of a non-metal or metalloid to those atoms.", "The remaining notes are on the crystal's structure and ground state.", "The gap in r²SCAN is typically 20 to 30% too narrow, by our tests."], "values": {"mean_charges_e": {"K": 0.81, "Sc": 2.08, "In": 1.87, "O": -1.41}, "mean_basin_volumes_Å3": {"K": 16.9, "Sc": 8.6, "In": 12.2, "O": 14.5}}, "structure": {"cell": {"a": 5.619, "b": 9.731, "c": 6.4, "beta": 107.01}, "sites": [["K", "2a", 0, 0, 0], ["K", "4g", 0, 0.3346, 0], ["Sc", "4h", 0, 0.1668, 0.5], ["In", "2d", 0, 0.5, 0.5], ["O", "4i", 0.2181, 0, 0.6811], ["O", "8j", 0.2316, 0.3288, 0.6815]], "relaxed_in": "r²SCAN", "starting_structure": "a calculated one from the Alexandria database"}, "ground_state": {"method": "r²SCAN", "program": "our DFT code", "energy_above_hull_meV_per_atom": 20, "magnetic_order": "none"}, "run_times": {"this_property": ["Our DFT code, r²SCAN single point with Bader charges (12 atoms, 240 k-points): 32 s on 4 vCPUs (Intel Xeon)."]}}